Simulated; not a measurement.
{"formula": "ScInTeO6", "space_group": "P-31c", "property": "orbital make-up of the electronic states", "method": {"name": "r²SCAN, with Löwdin's projections of the states", "program": "our DFT code", "known_error": "In our tests on 61 crystals, our DFT code and VASP agreed within 0.05 eV on a centre and 1 point on a share nine times in ten, but another choice of orbitals often changes a share by 10 to 60% of itself, and typically moves a centre by 0.1 eV, or by 0.3 for an early metal's d and 0.7 for a metal's p."}, "notes": ["Our DFT code projects the states on free atoms' orbitals, made orthogonal by Löwdin's method, and our own script averages over energy, so counts and shares are approximate.", "A shell's centre is the mean energy of the middle 80% of its filled states, over all its element's atoms, and its marks are the means around their 10% and 90% points. Its count includes its share of the bonds, so a formally empty shell has one too.", "What a shell has below the lowest energy that is counted, as in the 2s bands of N, O and F, is left out, so its count can be short.", "Energies are from the valence-band top, and states are counted down to −12 eV, or −17 for In 5s and Te 5s. A shell may have gaps between its marks, so its centre is a mean and needn't be a level. Weight in a distant band can pull a mark far out, and the centre too.", "The shares of the highest filled and the lowest empty state are means over any states that are degenerate with them. Those within 0.3 eV can differ, since a flatter band nearby can outweigh that state.", "The rest of the states lies in shells that aren't named, such as most elements' outer s, or in no orbital, as between the atoms. Most metals' empty p shells aren't projected on, so their neighbours' counts and shares take in part of that weight.", "The d shell of Sc is wide enough to take in part of the neighbours' states, so its weight in the filled states can be too high.", "These states are calculated without spin–orbit coupling, which would split In 5p and Te 5p.", "The remaining notes are on the crystal's structure and ground state.", "The gap in r²SCAN is typically 20 to 30% too narrow, by our tests."], "values": {"filled_shells": {"Sc 3d": {"electrons_per_atom": 1.1, "centre_eV": -2.54, "lower_mark_eV": -5.3, "upper_mark_eV": -0.8}, "In 5s": {"electrons_per_atom": 0.5, "centre_eV": -5.06, "lower_mark_eV": -7.4, "upper_mark_eV": -2.9}, "In 5p": {"electrons_per_atom": 0.7, "centre_eV": -3.53, "lower_mark_eV": -6.4, "upper_mark_eV": -1.9}, "Te 5s": {"electrons_per_atom": 0.7, "centre_eV": -9.05, "lower_mark_eV": -10.0, "upper_mark_eV": -8.0}, "Te 5p": {"electrons_per_atom": 1.2, "centre_eV": -5.11, "lower_mark_eV": -6.0, "upper_mark_eV": -3.6}, "O 2p": {"electrons_per_atom": 5.0, "centre_eV": -2.15, "lower_mark_eV": -5.2, "upper_mark_eV": -0.4}}, "shares_within_0.3_eV_of_the_valence_band_top_percent": {"O 2p": 97, "Sc 3d": 1, "the rest": 1}, "shares_within_0.3_eV_of_the_conduction_band_bottom_percent": {"O 2p": 27, "In 5s": 24, "Te 5s": 17, "Sc 3d": 2, "In 5p": 1, "the rest": 29}, "shares_of_the_highest_filled_state_percent": {"O 2p": 97, "Sc 3d": 1, "the rest": 1}, "shares_of_the_lowest_empty_state_percent": {"In 5s": 26, "O 2p": 24, "Te 5s": 17, "Sc 3d": 1, "the rest": 32}}, "structure": {"cell": {"a": 5.261, "c": 9.054}, "sites": [["Sc", "2c", "1/3", "2/3", 0.25], ["In", "2b", 0, 0, 0], ["Te", "2d", "2/3", "1/3", 0.25], ["O", "12i", 0.0244, 0.363, 0.633]], "relaxed_in": "r²SCAN", "starting_structure": "a calculated one from the Alexandria database"}, "ground_state": {"method": "r²SCAN", "program": "our DFT code", "energy_above_hull_meV_per_atom": 72, "magnetic_order": "none"}, "run_times": {"this_property": ["Our DFT code, r²SCAN single point with density of states (18 atoms, 108 k-points, 864-point k-mesh for the density of states): 15 s on 16 vCPUs (AMD EPYC)."]}}